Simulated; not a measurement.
{"formula": "CdGaCrO4", "space_group": "Imma", "property": "altermagnetism and spin splitting", "method": {"name": "r²SCAN+U (U = 1 eV on Cr)", "program": "dft", "known_error": "Its classing of a given order agreed with a second analysis for all 137 antiferromagnets in our tests, so it is as sure as the calculated order and structure."}, "notes": ["The remaining notes are on the crystal's structure and ground state.", "In our tests on oxides, the gap in r²SCAN with a U missed measured ones by 0.5 eV on average, and was about as often too wide as too narrow.", "r²SCAN+U can choose the wrong magnetic order, or give one to a crystal that really has none."], "structure": {"cell": {"a": 6.067, "b": 6.119, "c": 8.627}, "sites": [["Cd", "4e", 0, 0.25, 0.6262], ["Ga", "4c", 0.25, 0.25, 0.25], ["Cr", "4a", 0, 0, 0], ["O", "8h", 0, 0.037, 0.2323], ["O", "8i", 0.2138, 0.25, 0.0193]], "relaxed_in": "r²SCAN+U (U = 1 eV on Cr)", "starting_structure": "a calculated one from the Alexandria database"}, "values": {"is_altermagnet": false, "largest_spin_moment_within_a_sphere_μB": 2.49, "best_other_order_less_best_altermagnet_meV_per_magnetic_atom": -12}, "ground_state": {"method": "r²SCAN+U", "program": "dft", "energy_above_hull_meV_per_atom": 0, "magnetic_order": "antiferromagnetic"}, "notes_on_the_results": {"notes": ["In the calculated order, spins are parallel out to 3.06 Å, and opposed in all of the Cr–Cr pairs at 5.27 Å and in none at 6.07 Å. The real crystal's pattern can be another.", "It isn't an altermagnet, since a translation takes one spin's atoms to the other's, which makes the two spins' bands the same at every k-point. Of the orders that were searched, the best altermagnet lies 12 meV per Cr higher. That compares the best order of each sort on the structure and k-points of the search's rougher runs, and so leaves out what each gains by relaxing."]}}